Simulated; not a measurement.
{"formula": "Pd2Zn3Al2", "space_group": "C2/m", "property": "plasma frequency and Fermi velocity", "method": {"name": "r²SCAN", "program": "The DFT code and BoltzTraP2 26.3.1", "known_error": "In our tests on 28 metals, its plasma frequencies missed the measured ones by 13% in the median and were mostly too high, most of all in the magnets Fe and FeSn, at 1.7 and 2.6 times the measured."}, "notes": ["BoltzTraP2 interpolated the bands from 578 irreducible k-points. The sums over the Fermi surface are at 300 K, without spin–orbit coupling. The plasma frequency is Drude's, unscreened. All electrons are taken to have one mean free path λ, which isn't calculated. Correlations that make electrons heavier are left out."], "structure": {"cell": {"a": 8.796, "b": 3.567, "c": 6.342, "beta": 95.59}, "sites": [["Pd", "4i", 0.4208, 0, 0.2905], ["Zn", "2a", 0, 0, 0], ["Zn", "4i", 0.2889, 0, 0.8648], ["Al", "4i", 0.1366, 0, 0.4201]], "relaxed_in": "r²SCAN", "starting_structure": "a calculated one from the Alexandria database"}, "values": {"plasma_frequency_eV": 5.96, "rms_fermi_velocity_1e5_m_per_s": 10.6, "resistivity_times_mean_free_path_1e-16_ohm_m2": 15.2, "lowest_plasma_frequency_eV": 4.75, "highest_plasma_frequency_eV": 6.97, "resistivity_times_mean_free_path_along_best_axis_1e-16_ohm_m2": 11.5, "resistivity_times_mean_free_path_along_worst_axis_1e-16_ohm_m2": 21.1}, "ground_state": {"method": "r²SCAN", "program": "dft", "energy_above_hull_meV_per_atom": 51, "magnetic_order": "none"}, "notes_on_the_results": {"notes": ["The plasma frequency is 6.97 eV along b, 5.93 at 14° from c and 4.75 at 14° from the normal to the bc plane, with a root mean square of 5.96. On their own k-mesh, these sums have 0.17 states per eV and atom at the Fermi level.", "The resistivity times λ is 11.5 × 10⁻¹⁶ Ω m² along b, 15.7 at 13° from c and 21.1 at 13° from the normal to the bc plane, with a harmonic mean of 15.2."]}, "run_times": {"this_property": ["r²SCAN single point with band energies, 3 runs (7 atoms, 450 k-points): from 7 s (bands at 216 k-points) to 10 s (bands at 578 k-points) on 16 vCPUs (AMD EPYC), summing to 25 s.", "BoltzTraP2, band interpolation and Boltzmann transport, 2 runs (7 atoms, 3 bands): 9 s (216 irreducible k-points) and 9 s (578 irreducible k-points) on 4 vCPUs (AMD EPYC).", "Together these used 7.9 vCPU-minutes."]}}